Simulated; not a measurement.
{"series": "The residual resistivity of NiSi2 (fluorite) with Si on sites of Ni", "what_changes": "their number", "about": "These values are gathered from the members' own records, and the series may have further members that aren't given here. A pair of members is compared in the methods that have both. The methods disagree on it if two put it in opposite orders, each by more than any stated margin, and it's otherwise too close to tell if one is within that margin. Signs are counted likewise. A percentage is null where the mean size is within the margin. Agreement between methods doesn't show that they're right.", "quantities": [{"quantity": "the residual resistivity, in µΩ·cm", "methods_and_checks": ["The Kubo–Greenwood formula on plane-wave DFT in VASP, with our own extrapolation from an added scattering rate η to none, in three random supercells of about 200 sites, with their atoms at rest after relaxations by a learned potential and then PBEsol. The cells' scatter leaves a value unsure by several per cent or more, in all the methods alike, so close members' order is unsure. We didn't calculate whether a crystal would hold so much disorder. We compared about 680 of our results with about 3 defects for each 100 sites, in PBEsol, with the dilute limit by another method and program, which they needn't match exactly. In hosts with ample carriers, about 530 defects with no spin gave a median of 0.99 times that limit, with four fifths between 0.78 and 1.22 times, and all between 0.3 and 2.5. Another 70 weak scatterers, whose limit is under 5 µΩ·cm, gave 0.8 to 2.3 times, and 34 that were run with spin 0.2 to 1.9. In semimetals and other hosts with few carriers, 46 gave 0.1 to 3.3 times. That leaves out the cases that we call unresolved and ten whose guests lay in another place, and no larger amount was compared. The functionals share these errors, so their spread is no bound on them. This method narrowly passed its lab check on crystals. r²SCAN (or PBEsol, for three with moments) was off by a factor of 1.32 on average, where our limit for passing is 1.35, against the measured residual resistivities of 21 crystals with 2 to 26% of vacancies or solutes. It gave 0.6 to 1.3 times the measured value, but 3.5 times for one nitride whose perfect crystal is unstable. It put in the right order all ten pairs that differ only in amount, and whose measured values differ by over 20%. None had interstitials or exchanged atoms, and none was of NiAl, TiN, Ru, Mo, Rh or Ir."], "members": [{"member": "2.9 for each 100 of all its sites, which is 9% of its Ni sites", "r²SCAN": 46.8, "PBEsol": 40.3, "LDA": 39.1}, {"member": "5.8 for each 100 of all its sites, which is 17% of its Ni sites", "note": "A cell changed its shape by 4%, which a film's surroundings might not allow.", "r²SCAN": 86.5, "PBEsol": 73.1, "LDA": 70.8}, {"member": "12.1 for each 100 of all its sites, which is 36% of its Ni sites", "note": "In the relaxation up to 32% of a cell's atoms on sites moved by over 0.6 Å, so the lattice has partly rebuilt itself, and the name says only how it began. A cell changed its shape by 11%, which a film's surroundings might not allow.", "r²SCAN": 125.0, "PBEsol": 109.0, "LDA": 108.0}], "agreement": {"margin": 2.0, "all methods": {"on_each_member's_sign": {"agree": 3, "disagree": 0}, "on_each_pair's_order": {"agree": 3, "disagree": 0}}, "PBEsol against r²SCAN": {"on_each_member's_sign": {"agree": 3, "disagree": 0}, "on_each_pair's_order": {"agree": 3, "disagree": 0}, "mean_difference": -12.0, "mean_absolute_difference_as_percent_of_the_mean_size": 13.9, "mean_absolute_difference_in_changes_between_members_as_percent_of_their_mean_size": 12.1}, "LDA against r²SCAN": {"on_each_member's_sign": {"agree": 3, "disagree": 0}, "on_each_pair's_order": {"agree": 3, "disagree": 0}, "mean_difference": -13.5, "mean_absolute_difference_as_percent_of_the_mean_size": 15.6, "mean_absolute_difference_in_changes_between_members_as_percent_of_their_mean_size": 11.9}}}]}